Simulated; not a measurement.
{"defect": "a dangling bond on C, backed by three Si (a C adatom over a second-layer C)", "passivant": "OH", "place": "0.4 Å into the amorphous SiO₂ from interface 1, the Si face, (0001), of 4H-SiC under SiO₂", "stack": "SiO₂ on the polar faces of 4H-SiC", "series": ["one dangling bond's passivants (at H182, a dangling bond on C, backed by three Si (a C adatom over a second-layer C)) in a stack of SiO₂ on the polar faces of 4H-SiC, by the passivant", "OH on the dangling bonds in a stack of SiO₂ on the polar faces of 4H-SiC"], "model": "The clean cell has 282 atoms and is 11.1 × 11.1 Å in the plane. It repeats 15 Å of 4H-SiC and 11 Å of amorphous SiO₂, with no vacuum. In the plane the 4H-SiC has r²SCAN's lattice constant (a = 3.078 Å). The film is one small, fully bonded network of about 2.2 g/cm³, which stands in for the glass. Interface 1 has 11 Si–O bonds to the film, with one C adatom on three Si. Interface 2 has eight C–Si and three C–O bonds to the film. The cell is one of 48 networks that were annealed by switching bonds under a model of springs, with eight H atoms on chosen sorts of site. The learned potential PET-MAD relaxed the lowest, and r²SCAN chose among eight for a low energy, a clean gap, a small field in the channel and a usual density. The cell was aged until 47 anneals and pushes with PET-MAD proposed nothing that r²SCAN put 0.01 eV lower. r²SCAN then relaxed its atoms and its period. A real interface has many local structures, and this is only one.", "method": "Plane-wave PAW DFT in our DFT code, with waves that fade out about a cutoff of 510 eV and end at 561, the one k-point (¼, ¼, ¼) and 0.01 eV of Gaussian smearing. The meta-GGA r²SCAN and the screened hybrid HSE06 each relaxed all the atoms, at a fixed lattice. The learned potential PET-MAD, which knows no charge, relaxed 11 starts of the bare defect and 50 with the passivant, and proposed their forms. Rough neutral single points, and then the relaxed states' orbitals, suggested which charges could be stable with the Fermi level between about -1.6 and 4.7 eV on HSE06's scale below. No charge past ±4 was tried, nor past ±2 in a cell that differs from the clean one only by an O atom or an added H. r²SCAN relaxed the likeliest forms, and any that were built by rule, with the charge +1, 0 or −1 when bare and +2, +1 or 0 with the passivant. In each charge that the passivated one held, it also relaxed any new form among the lowest two that another learned potential found from those forms and 32 or more distortions. For the passivated defect that search had two rounds, whose starts and forms are counted together, repeats included. The second had more and other distortions, and handed up to twice as many forms to r²SCAN. HSE06 relaxed the lowest of them, and further starts. Each charge's lowest state was then solved again with a free spin and a search for lower electronic states. A charge counts only if it stays at the defect, and its periodic images are removed by this study's own solution of Komsa and Pasquarello's model for layered dielectrics. The single points are only of the charges that HSE06 holds. So small a cell can't show a shallow level. A layer's band edges are calculated apart, in the same functional on a k-mesh, and lined up by the potential at its inner atoms. They are the bulk material's, and lack a thin layer's confinement, though a monolayer's are those of the lone sheet. A crystal's have r²SCAN's shift from spin–orbit coupling, which nothing else has, and a glass's lie in the tails of its bands. No energy has vibrations or temperature.", "known_errors": "Against 10 measured activation energies of H₂'s reaction with dangling bonds and of the H's loss, with zero-point terms, HSE06 was 0.35 eV off on average (16% of their size). That missed our marks, but beat predicting no change between like cases. The others' mean misses were: HISS 0.36 eV (17%), r²SCAN 0.39 eV (18%). At the Si and Ge of a channel, its barriers counted from H₂ in the gas were on average 0.33 eV too low (21%), and its energies to free an H atom 0.48 eV too high (18%). Some of the measured barriers count from H₂ dissolved in the oxide, which could move that first error by 0.1 eV (6%) either way. Those are all in Si, SiGe, SiC or SiO₂, and no other material's, passivant's or step's energy was checked. r²SCAN's anharmonic X–H stretches were on average 2.6% from 12 measured ones, some of them on free surfaces. That failed our check, as it did no better between like cases than predicting no change. Against 10 measured levels of dangling bonds at Si and SiC under SiO₂, HSE06 was 0.58 eV off on average (28% of the gap). That failed our check, as it did no better between like cases than predicting no change. On Si its +1/0 levels were on average 0.31 eV too low (28%), and its 0/−1 levels 0.13 eV too high (12%). On SiC those of a C adatom over a second-layer C, which may not be the measured centre, were 2.01 eV too high (62%). On the hollow site, which was tried afterwards, its +1/0 level was 0.43 eV too low (13%), and its 0/−1 level 0.92 eV too high (28%). Against 46 measured levels of main-group defects in bulk crystals, placed in the middle of such stacks' channels, HSE06 gave a value for 43, and was 0.13 eV off on average (7% of the gap). That missed our marks, but beat predicting no change between like cases. Against 24 measured levels of transition metals placed likewise, HSE06 was 0.18 eV off on average (13% of the gap). That passed our check. Against 9 measured levels in insulators, which are less surely assigned, HSE06 gave a value for 7, and was 0.54 eV off on average (8% of the insulator's calculated gap), mostly too low. That missed our marks, but beat predicting no change between like cases. Against 36 measured valence offsets at insulators, HSE06 was 0.73 eV off on average (36% of their size), mostly too low. That missed our marks, but beat predicting no change between like cases. HSE06's isotropic hyperfine couplings were a median of 22% from 9 measured ones. That missed our marks, but beat predicting no change between like cases. This stack's HSE06 barrier for holes from 4H-SiC into amorphous SiO₂, at its (0001) face, is 0.64 eV (23%) under the median of 4 laboratories' measurements, which span 1.1 eV. This stack's HSE06 barrier for electrons from the valence edge of 4H-SiC into amorphous SiO₂, at its (0001) face, is 0.72 eV (12%) under one laboratory's measurement. A 4×4 k-mesh moved r²SCAN's formation energies of seven defects by up to 0.03 eV (about 1%) in a stack on Si that is 12 Å wide, and a Si vacancy's by 0.18 eV (about 5%) in one of 11 Å. The search for forms had one round unless the method says two, and it can miss a lower one, above all in a glass. After one round, a harder search put some charge over 0.1 eV lower in r²SCAN in 18 of 70 random defects, by 0.55 eV on average (19% of those formation energies) and up to 1.3. After two, a third round did so in 8 of 50 others, by 0.47 eV on average (23% of those formation energies) and up to 1.0. A state with fewer than two unpaired electrons had our DFT code's light search for lower electronic states, and its standard one lowered none of 180 such states. In 139 defects, VASP's r²SCAN levels on the same structures differed by 0.02 eV on average (0.8% of the first layer's HSE06 gap). In 73 cases drawn at random, a wider search from another seed found a passivated form over 0.1 eV lower in r²SCAN for 21, by up to 3.44 eV (74% of its binding energy). In 69 cases, VASP's r²SCAN binding energy on the same structures differed by 0.03 eV on average (0.5%).", "notes": ["The stack was built round an H atom at this site, so a larger passivant may have less room than one that was there as the insulator grew.", "In each charge the search preferred forms in which the passivant stays as a cap on that atom. One with other bonds can be lower.", "Where a charge has rebonded, that goes into its binding and reaction energies too.", "Bare: The defect may have further levels in its own layer's wider gap, since a charge whose orbital lies in the bands of 4H-SiC can't be kept on it here.", "Bare: At a level outside the gap of 4H-SiC, one of the two charges would in time give its carrier to those bands. It stays at the defect here, since this thin cell's gap is wider or its own atoms hold it.", "With the passivant: In HSE06's charge +2 and +1 every held start rebonded, so that the defect left the site at which it was made, or spread into the glass. A level to a charge that stayed includes that rearrangement, which needn't be undone when the carrier returns.", "With the passivant: The defect may have further levels in its own layer's wider gap, since a charge whose orbital lies in the bands of 4H-SiC can't be kept on it here.", "With the passivant: In charge +2 it lies 1.5 Å into the amorphous SiO₂ from interface 1, the Si face, (0001), of 4H-SiC under SiO₂.", "With the passivant: In charge +1 it lies 1.6 Å into the amorphous SiO₂ from interface 1, the Si face, (0001), of 4H-SiC under SiO₂.", "With the passivant: In charge 0 it lies 1.5 Å into the amorphous SiO₂ from interface 1, the Si face, (0001), of 4H-SiC under SiO₂."], "conventions": "Edges, levels and orbitals count from each functional's own valence edge of 4H-SiC, where that layer comes nearest to the bare defect. A built-in field makes that edge vary with depth, which moves any energy that changes the charge. A binding energy is what it takes to remove the passivant, and a reaction energy is negative where passivation gives energy off. An energy at an edge or at mid-gap has the Fermi level there in 4H-SiC, and each defect in its lowest held charge. Atoms keep their numbers in the clean stack, added ones follow those, and z runs across the layers. Each near atom is at its periodic image nearest the defect, so a bond may cross the cell's edge. An IAO charge is an atom's charge in our DFT code's intrinsic atomic orbitals.", "band_edges_eV": {"HSE06": {"4H-SiC": {"valence": 0.0, "conduction": 3.13}, "amorphous SiO₂": {"valence": -2.2, "conduction": 5.27}}, "HISS": {"4H-SiC": {"valence": 0.0, "conduction": 3.67}, "amorphous SiO₂": {"valence": -2.58, "conduction": 5.97}}, "TASK": {"4H-SiC": {"valence": 0.0, "conduction": 2.96}, "amorphous SiO₂": {"valence": -2.04, "conduction": 6.45}}, "r²SCAN": {"4H-SiC": {"valence": 0.0, "conduction": 2.6}, "amorphous SiO₂": {"valence": -1.78, "conduction": 4.58}}, "G₀W₀ from HSE06, in the bulk crystal, on HSE06's scale, with no like correction to the defect's levels": {"known_error": "G₀W₀'s edges aren't shown to be better than the hybrids'. It has no vertex terms or vibrations, its gap of Si is 1.41 eV, or 26% over the 1.12 measured at room temperature, and a start from r²SCAN made seven crystals' gaps 6 to 15% narrower.", "4H-SiC": {"valence": -0.68, "conduction": 3.01}}}, "binding_energy_eV": {"against a free OH radical": {"with both in charge +1": {"HSE06": 2.31, "HISS": 2.23, "r²SCAN": 2.46}, "with both in charge 0": {"HSE06": 4.16, "HISS": 4.14, "r²SCAN": 4.11}, "at the valence edge": {"HSE06": 3.25, "HISS": 3.5, "r²SCAN": 2.94}, "at mid-gap": {"HSE06": 3.25, "HISS": 3.14, "r²SCAN": 3.41}, "at the conduction edge": {"HSE06": 4.16, "HISS": 4.14, "r²SCAN": 4.11}}}, "reaction_energy_at_mid-gap_eV": {"exchanging atoms with O₂ molecules and H₂ molecules": {"HSE06": -2.86, "HISS": -2.91, "r²SCAN": -2.96}, "from H₂O, giving off 1/2 H₂": {"HSE06": -0.24, "HISS": -0.15, "r²SCAN": -0.48}}, "effect on the gap of 4H-SiC": {"bare, it has a deep level in the gap; with the passivant, it has a deep level in the gap, with a charge that has rebonded": ["HSE06", "HISS", "TASK", "r²SCAN"]}, "lowest_held_charges_as_the_Fermi_level_rises_through_that_gap": {"bare": {"HSE06": ["+1", "0"], "HISS": ["+1", "0"], "TASK": ["+1", "0", "−1"], "r²SCAN": ["+1", "0"]}, "passivated": {"HSE06": ["+2", "0"], "HISS": ["+2", "0"], "TASK": ["+2", "0"], "r²SCAN": ["+2", "0"]}}, "charge_transition_levels_eV": {"bare": {"+1/0": {"HSE06": 2.48, "HISS": 2.84, "TASK": 2.08, "r²SCAN": 2.0}, "0/−1": {"HSE06": 3.26, "HISS": 3.79, "TASK": 2.9, "r²SCAN": 2.85}}, "passivated": {"+2/+1, which are never the lowest together in HSE06": {"HSE06": 0.94, "HISS": 1.27, "TASK": 0.55, "r²SCAN": 0.49}, "+2/0": {"HSE06": 0.79, "HISS": 1.1, "TASK": 0.34, "r²SCAN": 0.42}, "+1/0, which are never the lowest together in HSE06": {"HSE06": 0.63, "HISS": 0.92, "TASK": 0.13, "r²SCAN": 0.35}}}, "agreement_of_the_functionals": {"spread_of_the_binding_energy_at_mid-gap": "0.27 eV, or 8% of HSE06's binding energy", "all_give_the_reaction_with_the_elements_one_sign": true}, "bare_at_mid-gap_in_HSE06": [{"charge": "+1", "net_spin_moment_mu_B": 0, "atoms": [{"atom": "C181", "bonds_angstrom": {"C160": 1.674, "Si178": 1.901, "Si176": 1.901, "Si175": 1.908}, "bond_angles_degrees": [62.8, 62.9, 63.1, 100.5, 101.0, 101.2], "iao_charge": -0.64, "iao_charge_in_the_clean_stack": -0.78}], "new_bonds_angstrom": {"C160–C181": 1.67}, "largest_move_of_a_host_atom_angstrom": {"within 5 Å": 0.48, "beyond": 0.04}, "included_correction_for_periodic_images_eV": 0.09}], "passivated_in_HSE06": [{"charge": "+2", "net_spin_moment_mu_B": 0, "atoms": [{"atom": "O283", "bonds_angstrom": {"H284": 1.002, "C181": 1.251}, "bond_angles_degrees": [117.0], "iao_charge": -0.3}, {"atom": "H284", "bonds_angstrom": {"O283": 1.002}, "iao_charge": 0.41}, {"atom": "C181", "bonds_angstrom": {"O283": 1.251, "Si176": 2.003, "Si178": 2.009}, "bond_angles_degrees": [90.7, 127.1, 134.4], "iao_charge": -0.06, "iao_charge_in_the_clean_stack": -0.78}, {"atom": "Si175", "bonds_angstrom": {"C157": 1.794, "C159": 1.795, "C160": 1.799}, "bond_angles_degrees": [116.3, 116.4, 122.0], "iao_charge": 1.19, "iao_charge_in_the_clean_stack": 0.99}], "new_bonds_angstrom": {"C181–O283": 1.25, "O283–H284": 1.0}, "broken_bonds_angstrom": {"Si175–C181": 3.24}, "largest_move_of_a_host_atom_angstrom": {"within 5 Å": 0.9, "beyond": 0.1}, "localised_orbitals": [{"eV": 1.58, "spin": "both", "filling": 0.0, "share_on_the_near_atoms": 0.54, "largest_shares": {"Si175": 0.38, "C160": 0.06, "C159": 0.06}}, {"eV": 1.8, "spin": "both", "filling": 0.0, "share_on_the_near_atoms": 0.84, "largest_shares": {"C181": 0.42, "O283": 0.14, "Si176": 0.06}}], "included_correction_for_periodic_images_eV": 0.35}, {"charge": "+1", "net_spin_moment_mu_B": 1, "atoms": [{"atom": "O283", "bonds_angstrom": {"H284": 0.983, "C181": 1.274}, "bond_angles_degrees": [114.2], "iao_charge": -0.34}, {"atom": "H284", "bonds_angstrom": {"O283": 0.983}, "iao_charge": 0.41}, {"atom": "C181", "bonds_angstrom": {"O283": 1.274, "Si178": 1.975, "Si176": 1.986}, "bond_angles_degrees": [87.7, 131.2, 139.1], "iao_charge": -0.2, "iao_charge_in_the_clean_stack": -0.78}, {"atom": "Si175", "bonds_angstrom": {"C160": 1.819, "C159": 1.85, "C157": 1.85}, "bond_angles_degrees": [113.8, 113.9, 114.1], "iao_charge": 0.99, "iao_charge_in_the_clean_stack": 0.99}], "new_bonds_angstrom": {"C181–O283": 1.27, "O283–H284": 0.98}, "broken_bonds_angstrom": {"Si175–C181": 2.86}, "largest_move_of_a_host_atom_angstrom": {"within 5 Å": 0.66, "beyond": 0.08}, "hirshfeld_spins": {"Si175": 0.25, "C181": 0.23, "O283": 0.14, "C160": 0.08}, "hyperfine_couplings_MHz": [{"atom": "Si175", "isotope": "Si-29", "isotropic": -79.7, "principal_values": [-143.4, -48.6, -47.2]}, {"atom": "O283", "isotope": "O-17", "isotropic": -20.3, "principal_values": [-71.6, 5.0, 5.7]}, {"atom": "C181", "isotope": "C-13", "isotropic": 25.0, "principal_values": [3.2, 3.5, 68.2]}, {"atom": "C160", "isotope": "C-13", "isotropic": 18.1, "principal_values": [8.7, 9.3, 36.2]}], "localised_orbitals": [{"eV": -0.06, "spin": "up", "filling": 1.0, "share_on_the_near_atoms": 0.73, "largest_shares": {"C181": 0.24, "Si175": 0.2, "O283": 0.11, "C160": 0.09}}, {"eV": 1.54, "spin": "down", "filling": 0.0, "share_on_the_near_atoms": 0.75, "largest_shares": {"Si175": 0.24, "C181": 0.22, "O283": 0.1, "C160": 0.07}}, {"eV": 2.38, "spin": "up", "filling": 0.0, "share_on_the_near_atoms": 0.72, "largest_shares": {"Si175": 0.28, "C181": 0.27, "O283": 0.07, "C159": 0.04}}, {"eV": 3.19, "spin": "down", "filling": 0.0, "share_on_the_near_atoms": 0.47, "largest_shares": {"C181": 0.16, "Si175": 0.14, "O283": 0.05, "Si176": 0.03}}], "included_correction_for_periodic_images_eV": 0.1}, {"charge": "0", "net_spin_moment_mu_B": 0, "atoms": [{"atom": "O283", "bonds_angstrom": {"H284": 0.965, "C181": 1.341}, "bond_angles_degrees": [111.8], "iao_charge": -0.51}, {"atom": "H284", "bonds_angstrom": {"O283": 0.965}, "iao_charge": 0.39}, {"atom": "C181", "bonds_angstrom": {"O283": 1.341, "Si178": 1.981, "Si176": 2.037, "Si175": 2.075}, "bond_angles_degrees": [82.0, 82.9, 83.0, 124.6, 132.4, 133.7], "iao_charge": -0.34, "iao_charge_in_the_clean_stack": -0.78}], "new_bonds_angstrom": {"C181–O283": 1.34, "O283–H284": 0.96}, "largest_move_of_a_host_atom_angstrom": {"within 5 Å": 0.37, "beyond": 0.1}, "localised_orbitals": [{"eV": -0.09, "spin": "both", "filling": 1.0, "share_on_the_near_atoms": 0.79, "largest_shares": {"O283": 0.22, "C181": 0.2, "Si175": 0.14, "C160": 0.08}}], "included_correction_for_periodic_images_eV": 0.0, "near_atoms_angstrom": {"O283": [0.33, -0.01, 0.29], "H284": [-0.51, 0.1, 0.74], "C181": [0.18, -0.09, -1.04], "Si176": [-0.96, 0.92, -2.39], "O244": [-0.04, -0.82, 2.68], "O224": [-2.32, 0.69, 1.5], "Si175": [-0.24, -1.68, -2.3], "Si178": [1.62, 0.26, -2.35], "O278": [-1.17, -2.74, 1.22], "O230": [-3.06, -0.91, -0.58], "H191": [1.76, -2.61, 0.94], "O247": [0.28, 1.91, 2.67], "Si200": [-0.02, -2.4, 2.31], "C160": [0.14, -0.21, -3.33], "Si205": [-3.42, 0.37, 0.35], "Si203": [-0.01, 0.55, 3.52], "O190": [1.41, -2.88, 1.8], "C163": [-0.69, 2.74, -2.9], "C153": [2.23, 1.99, -2.89], "Si188": [-2.79, 0.52, 3.1], "C152": [3.07, -0.92, -2.77]}}], "hydrogen's_vibrations_in_r²SCAN": {"charge": "0", "stretches_with_only_that_bond's_atoms_moving_per_cm": [{"bond": "O283–H284", "length_angstrom": 0.969, "with_H": {"harmonic": 3649, "anharmonic_fundamental": 3436}, "with_D": {"harmonic": 2656, "anharmonic_fundamental": 2544}}]}, "higher_forms_with_the_passivant": {"charge +2": {"r²SCAN": [{"eV_higher": 0.23, "net_spin_moment_mu_B": 0, "new_bonds_angstrom": {"C181–O283": 1.29, "O283–H284": 0.98}, "broken_bonds_angstrom": {"Si178–C181": 2.99}}]}, "charge +1": {"r²SCAN": [{"eV_higher": 0.37, "net_spin_moment_mu_B": 1, "new_bonds_angstrom": {"C181–O283": 1.29, "O283–H284": 0.98}, "broken_bonds_angstrom": {"Si178–C181": 2.61}}, {"eV_higher": 0.41, "net_spin_moment_mu_B": 1, "new_bonds_angstrom": {"C181–O283": 1.3, "O283–H284": 0.98}, "broken_bonds_angstrom": {"Si178–C181": 2.95}}]}, "charge 0": {"r²SCAN": [{"eV_higher": 0.05, "net_spin_moment_mu_B": 0, "new_bonds_angstrom": {"C181–O283": 1.35, "O283–H284": 0.97}}]}}, "run_times": ["r²SCAN relaxation in our DFT code, 8 runs (281 to 282 atoms): 48 to 208 s each on 16 vCPUs (AMD EPYC).", "search of the defect's forms with the learned potential PET-MAD, 3 runs (281 to 283 atoms): 452 to 1,468 s each on 16 vCPUs (AMD EPYC).", "r²SCAN single point with a search for lower states in our DFT code, 4 runs (281 to 282 atoms): 86 to 115 s each on 16 vCPUs (AMD EPYC).", "r²SCAN rough single points on the proposed forms in our DFT code, 3 runs (281 to 283 atoms): 40 to 83 s each on 16 vCPUs (AMD EPYC, Intel Xeon, Intel Xeon 6975P-C).", "HSE06 relaxation in our DFT code, 4 runs (281 to 282 atoms): 171 to 343 s each on 16 vCPUs (AMD EPYC).", "HSE06 single point with a search for lower states in our DFT code, 4 runs (281 to 282 atoms): 28 to 35 s each on one H200.", "HISS single point with a search for lower states in our DFT code, 3 runs (281 to 282 atoms): 53 to 64 s each on one H200.", "HISS single point with a search for lower states in our DFT code, 4 runs (281 to 283 atoms): 45 to 55 s each on one H100.", "TASK single point with a search for lower states in our DFT code, 4 runs (281 to 282 atoms): 84 to 130 s each on 16 vCPUs (AMD EPYC).", "r²SCAN relaxation in our DFT code, 11 runs (283 atoms): 12 to 24 s each on one H100.", "relaxations with a learned potential, and not DFT, 6 runs (283 atoms): 5 to 14 s each on one shared H100.", "r²SCAN single point with a search for lower states in our DFT code, 3 runs (283 atoms): 10 to 12 s each on one H100.", "HSE06 relaxation in our DFT code, 3 runs (283 atoms): 15 to 25 s each on one H100.", "HSE06 single point with a search for lower states in our DFT code, 3 runs (283 atoms): 30 to 33 s each on one H100.", "TASK single point with a search for lower states in our DFT code, 3 runs (283 atoms): 11 to 13 s each on one H100.", "r²SCAN displacements of hydrogen in our DFT code (283 atoms): 299 s on 16 vCPUs (Intel Xeon 6975P-C)."]}